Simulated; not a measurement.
{"fragment": "CH2C(CH)O", "formula": "C3H3O", "face": "Cu(111)", "about": "Part of a network of reactions for the thermal atomic layer deposition of Cu on itself. The slab was cut from the crystal at rev-vdW-DF2's lattice (a = 3.608 Å), and is 6.2 Å thick, with its lowest 50% of atoms held. In rev-vdW-DF2's tests of this slab with Cl, CO and an adatom, a finer k-mesh than the energies' moved an energy of adsorption by up to 0.02 eV (1.4%), a wider cell (where the site was the same) by 0.03 eV (2.2%), and more held layers by 0.04 eV (3.0%), where the percentages are of those energies' mean size.", "method": "Plane-wave PAW DFT. rev-vdW-DF2 made the structures and vibrations, from starts that learned potentials proposed, and r²SCAN+rVV10, optB88-vdW and RPBE are single points on those structures. optB88-vdW is close kin to rev-vdW-DF2, so their agreement shows little, and RPBE has no dispersion, so it binds large fragments too weakly. A star marks what is adsorbed. Each fragment is alone in its cell on a clean face, where a film that grows is crowded and rough. Energies are electronic, with no zero-point energy unless they say so. The slab is Cu64, with its lowest 32 atoms held, in a cell of 0.90 nm² by 22.5 Å, with a dipole correction. Its k-mesh is 2×2 shifted for structures and 4×4 shifted for energies, which are extrapolated from a Gaussian smearing of 0.2 eV. Each energy had a search for lower electronic states. rev-vdW-DF2's also tested for a magnet, and the other methods have spin only where it found one. Free molecules and solids were relaxed in rev-vdW-DF2 too, in cells and meshes of their own, and each method has one cutoff for them and the slab. Atoms count as bonded within 1.22 times the sum of their covalent radii plus 0.1 Å, and hollows of different stacking aren't told apart. Wavenumbers are with the slab held still, so by the reduced mass the stretch of a bond to one of its atoms is too low, by up to about half where that atom is much the lighter.", "search": "The learned potential PET-MAD relaxed 112 starts, which were made by docking it at random sites. It then tried 64 changes to the lowest. Another learned potential relaxed 144 more starts. DFT relaxed 5 of the proposed structures.", "known_errors": ["Against 9 binding energies of H, O and small molecules on Ru, Rh and Ir, derived from measurements, the mean absolute error was 0.33 eV (29% of the mean size) in rev-vdW-DF2, 0.49 (43%) in r²SCAN+rVV10, 0.33 (29%) in optB88-vdW and 0.29 (25%) in RPBE. In rev-vdW-DF2, all of them were too strong. RPBE's error is mostly that of NH₃ and two alkanes, which it binds too weakly or not at all. In rev-vdW-DF2, 7 differences between them of over 0.2 eV (0.61 on average) were 25% off, and 100% had the right sign. So rev-vdW-DF2 missed our pass mark (0.2 eV and 25%, with differences under 50% off and 85% right in sign). Trends between faces are barely tested. No measured case had a halogen, a precursor or a large ligand, or was on Mo or a compound.", "A random 75 early fragments were searched again, about three times as hard and from another seed. In rev-vdW-DF2 that found a state over 0.1 eV lower (3% of a mean formation energy) in 6 of them, by at most 0.8 eV. The larger ones among them had had about 50 to 65 starts on PET-MAD, where later ones have 112."], "first_starts_that_became_something_else_on_PET-MAD": {"cyclo[C(O)CH2CH]*": 4, "CHCH2CO*": 2}, "formation_energy_eV": {"reaction": "3 CH4(g) + H2O(g) → CH2C(CH)O* + 5.5 H2(g)", "rev-vdW-DF2": 4.87, "r²SCAN+rVV10": 4.93, "optB88-vdW": 4.83, "RPBE": 6.36, "range": "1.53 eV, 29% of their mean size (0.10 eV without RPBE)", "signs": "agree"}, "in_rev-vdW-DF2": {"bonded": "C to 3 Cu; C to 1 Cu (×2); O to 2 Cu", "bonds_to_the_slab_Å": {"C1–Cu(s)": [1.97, 2.11, 2.37], "C3–Cu(s)": [2.06], "C4–Cu(s)": [2.21], "O7–Cu(s)": [2.03, 2.11]}, "own_bonds_Å": {"C1–H2": 1.11, "C1–C3": 1.45, "C3–C4": 1.46, "C4–H5": 1.1, "C4–H6": 1.09, "C3–O7": 1.34}, "bader_charge_e": -1.03, "bader_charges_e": {"C1": -0.41, "H2": 0.03, "C3": 0.54, "C4": -0.18, "H5": 0.05, "H6": 0.03, "O7": -1.08}, "work_function_eV": {"clean": 5.02, "with_it": 4.84}, "d_band_centre_of_the_bonded_atoms_when_clean_eV": -2.44, "largest_move_of_a_slab_atom_Å": 0.24, "wavenumbers_cm-1": "122 167 202 256 273 367 500 566 634 645 677 854 876 980 1029 1202 1229 1398 2905 2981 3068", "poses_and_their_eV_above_it_on_the_structures_mesh": [["C to 3 Cu; C to 1 Cu (×2); O to 2 Cu", 0.0], ["C to 2 Cu; O to 2 Cu", 0.1], ["C to 2 Cu; O to 2 Cu", 0.16], ["C to 3 Cu; C to 2 Cu; C to 1 Cu; O to 2 Cu", 0.19]], "structure_Å": "C1 0.00 0.00 1.52; H2 0.82 0.46 2.11; C3 -0.16 -1.42 1.78; C4 0.96 -2.32 2.07; H5 0.69 -3.24 2.60; H6 1.87 -1.84 2.44; O7 -1.34 -2.01 1.56; Cu(s) -1.07 1.02 0.22; Cu(s) 0.40 -1.17 -0.18; Cu(s) 1.53 1.02 0.04; Cu(s) 1.51 -3.37 0.20; Cu(s) -1.11 -3.46 0.05; Cu(s) -2.40 -1.18 0.04"}, "run_times": ["a search for a fragment's poses with the learned potential PET-MAD (71 atoms): 440 s on 16 vCPUs (AMD EPYC).", "relaxations with a learned potential, and not DFT (71 atoms): 17 s on one shared H100.", "rev-vdW-DF2 relaxation of a slab, 6 runs (64 to 71 atoms): 33 to 444 s each on 16 vCPUs (AMD EPYC, Intel Xeon).", "rev-vdW-DF2 single point on a slab, with a search for lower electronic states, 3 runs (64 to 71 atoms): 61 to 671 s each on 16 vCPUs (AMD EPYC, Intel Xeon).", "r²SCAN+rVV10 single point on a slab, with a search for lower electronic states, 2 runs (64 to 71 atoms): 156 to 197 s each on 16 vCPUs (AMD EPYC).", "optB88-vdW single point on a slab, with a search for lower electronic states, 2 runs (64 to 71 atoms): 51 to 71 s each on 16 vCPUs (AMD EPYC).", "RPBE single point on a slab, with a search for lower electronic states, 2 runs (64 to 71 atoms): 42 to 46 s each on 16 vCPUs (AMD EPYC).", "rev-vdW-DF2 force constants of an adsorbate by finite differences in the DFT code, 2 runs (71 atoms): 408 to 434 s each on 16 vCPUs (AMD EPYC, Intel Xeon)."]}